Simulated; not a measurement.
{"material": "amorphous SiO₂/largely crystalline HfO₂ with an oxide layer of 50% Ba and 50% P", "family": "dipole layers between amorphous silica and largely crystalline hafnia", "design": {"dopant": "P", "codopant": "Ba", "share": 50}, "added_cations_1e14_per_cm2": {"Ba": 3.63, "P": 3.63}, "method": "Learned potentials made this structure. NEP89 quenched the two films, and PET-MAD relaxed them, and then, with every mass set to 25 u, melted the middle of the stack at 5000 K, held it at 3200 K for 4.5 ps, cooled it to 1400 K in 9 ps and then to 100 K, and relaxed it. r²SCAN at 500 eV (PAW, Γ point, dipole correction) then relaxed it for up to 12 steps, towards 0.12 eV/Å. Atoms tagged 0 stayed where the potentials put them, and those tagged 2 moved as one body. The undoped stacks' and crystalline oxides' values were calculated beforehand in the DFT code, with the same PAW files. A threshold shift is the vacuum step of a blank, which is the same stack with a layer of HfO₂, less this stack's. In trials with P alone, no chain of bonds joined the silica to the hafnia in 3 of 16 cells. The shift of such a cell is that of two separate faces with the oxide between them, and not of a bonded gate stack.", "check_against_measurements": "This method missed its check: for six elements, differences between mean shifts were 0.32 V off, where 0.25 was allowed and predicting no change gives 0.44. That supports a large change's direction, and not its size. The other quantities are unchecked. No measured shift was compared for Ba. No measured shift was compared for P.", "limits": "There is no silicon channel, gate metal or fixed charge, and the layer was put at the interface by hand. The potentials have no explicit long-range electrostatics. PET-MAD's energies favour large dipoles more than r²SCAN's do, so it probably exaggerates differences between layers. The slab's free faces can set its gap. The melt's height is fixed by an assumed volume for each oxide, which the added thickness mostly repeats.", "note": "This is one small glass. Its step scatters from glass to glass by 0.6 to 1.2 V, depending on the layer, so only the mean of many is a prediction. A state's shares are as the DFT code divides it among the atoms, and another division would give other shares.", "zero_of_the_shifts": "The blank only adds HfO₂ to HfO₂, which should shift nothing, yet its vacuum step lies 0.26 ± 0.05 V from that of the stack with no layer, for an unknown cause. So the zero of these shifts is unsure by about that much, and those from the blank were mostly more negative than the measured ones.", "threshold_shift_of_all_cells_V": {"mean": -0.84, "standard_error": 0.082, "cells": 128, "mean_from_the_stack_with_no_layer": -0.575}, "r2SCAN": {"vacuum_step_hafnia_less_silica_eV": -0.505, "slab_gap_eV": 3.834, "highest_filled_state_shares": {"O": 0.94, "Si": 0.0, "Hf": 0.0, "P": 0.02, "Ba": 0.04}, "lowest_empty_state_shares": {"O": 0.68, "Si": 0.27, "Hf": 0.0, "P": 0.0, "Ba": 0.05}, "threshold_shift_V": -1.121, "largest_force_left_eV_per_angstrom": 1.525, "dopants": {"Ba": {"effective_coordination_number": 5.81, "oxygen_bond_angstrom": 2.684, "share_of_its_oxygens_on_Si": 0.3, "share_of_its_oxygens_on_Hf": 0.45}, "P": {"effective_coordination_number": 3.9, "oxygen_bond_angstrom": 1.533, "share_of_its_oxygens_on_Si": 0.12, "share_of_its_oxygens_on_Hf": 0.56}}, "Si_O_Si_bridges": 47, "oxygens_on_one_Si": 3, "O_O_bonds": 0}, "structure_from_the_learned_potentials": {"cell_angstrom": [10.5, 10.5, 30.0], "elements": "O Si O O O O O O O O O O O Si Si Si O O Si Si O O O O Si Si O Si Si O Si O Si O O O O Si O Si Si O O O Si O O O O O Si O O O O O O O Si O Si O Si O O Si Si Si Si O O O O Hf O O O Hf O O O Hf O O Hf O O Hf Hf O O Hf O O O O Hf O O O O Hf Hf O Hf O Hf Hf O Hf O O O Hf O O Hf O O Hf O O O Hf Hf O Hf O O O O Hf Hf O O Hf O O O O O Hf O O O O P P O O O O P Ba O O O Ba O O P O O Ba Ba O", "tags": "1001100011101111001100100000111001101100011111010110100111100001110011001211212221112211222111111221212222212112122211212211211122122112211122211111111111111111111111", "positions_angstrom": [[7.912, 8.675, 12.377], [8.002, 7.991, 6.157], [7.133, 3.147, 7.528], [7.929, 6.552, 9.606], [1.121, 5.624, 10.688], [8.863, 3.274, 5.62], [6.727, 7.056, 5.771], [1.797, 2.548, 8.607], [9.304, 8.649, 14.668], [4.593, 5.414, 12.73], [3.333, 6.785, 10.908], [3.029, 1.208, 6.693], [10.223, 9.796, 12.4], [7.732, 9.623, 11.014], [9.975, 3.132, 11.987], [3.453, 6.617, 12.517], [7.755, 9.486, 5.496], [6.931, 1.698, 5.272], [4.958, 4.403, 11.447], [3.68, 9.681, 12.444], [6.109, 5.636, 7.904], [7.339, 0.576, 7.632], [10.323, 3.216, 10.404], [2.779, 5.827, 8.509], [5.842, 5.8, 6.316], [6.678, 1.872, 8.399], [9.803, 2.257, 8.076], [6.895, 0.259, 6.073], [4.955, 9.123, 9.596], [2.016, 6.099, 13.113], [0.641, 5.882, 12.246], [10.271, 7.116, 8.288], [10.006, 3.238, 6.758], [2.19, 10.394, 12.328], [5.759, 3.022, 11.917], [5.298, 10.439, 6.075], [5.978, 5.206, 10.495], [7.153, 2.185, 11.462], [10.113, 4.796, 7.204], [2.876, 5.554, 6.909], [8.895, 7.682, 8.947], [7.132, 2.247, 9.865], [8.338, 3.045, 12.18], [6.419, 9.707, 10.055], [9.436, 8.538, 13.032], [0.288, 1.853, 12.552], [8.03, 8.326, 7.742], [3.529, 4.241, 10.627], [1.516, 6.285, 6.324], [4.637, 10.432, 13.432], [0.743, 0.439, 11.863], [4.183, 9.732, 8.241], [7.63, 0.631, 11.72], [0.881, 2.665, 6.108], [4.234, 6.1, 6.186], [8.919, 8.94, 10.045], [3.722, 8.091, 13.108], [4.02, 9.444, 10.86], [2.65, 5.556, 10.091], [3.01, 3.944, 6.716], [10.464, 6.344, 6.865], [6.355, 4.455, 5.501], [4.367, 0.51, 7.279], [10.318, 4.558, 12.676], [0.593, 0.757, 10.225], [6.337, 6.281, 9.347], [2.219, 2.569, 7.027], [7.271, 3.165, 5.916], [0.378, 2.136, 9.33], [5.348, 7.565, 9.364], [9.401, 7.14, 5.858], [5.075, 1.674, 8.181], [7.472, 9.946, 20.833], [9.208, 10.106, 24.301], [5.663, 0.874, 16.517], [0.446, 9.95, 20.852], [5.708, 8.642, 22.907], [5.709, 5.9, 20.692], [2.208, 0.865, 22.721], [2.209, 3.39, 22.909], [7.459, 0.899, 24.676], [7.607, 8.521, 19.275], [0.477, 4.757, 20.784], [9.259, 7.202, 19.152], [7.457, 7.524, 23.197], [3.957, 6.15, 24.668], [0.097, 8.347, 16.938], [0.429, 3.259, 19.309], [2.209, 10.107, 24.302], [3.959, 8.958, 24.728], [9.206, 0.859, 22.718], [5.676, 0.385, 20.607], [7.42, 1.998, 21.013], [9.377, 6.448, 15.834], [6.964, 2.939, 17.282], [4.04, 7.234, 20.897], [7.629, 3.227, 19.35], [3.959, 0.9, 24.672], [2.209, 8.64, 22.91], [1.988, 7.229, 19.038], [5.709, 6.116, 22.716], [2.22, 5.915, 20.576], [3.958, 2.275, 23.201], [9.208, 3.385, 22.912], [5.708, 4.859, 24.297], [7.455, 3.709, 24.727], [3.957, 7.526, 23.199], [9.22, 5.845, 20.603], [7.457, 8.958, 24.724], [3.74, 8.523, 18.899], [4.006, 1.981, 21.019], [0.46, 3.706, 24.727], [7.401, 7.29, 21.039], [5.709, 10.108, 24.301], [9.21, 8.637, 22.909], [0.456, 6.148, 24.677], [9.21, 0.6, 20.614], [9.186, 4.461, 19.055], [9.212, 6.109, 22.716], [2.165, 0.561, 20.59], [2.203, 6.114, 22.718], [3.959, 3.709, 24.727], [2.051, 9.77, 18.893], [0.378, 8.537, 19.33], [0.458, 7.52, 23.202], [0.464, 7.279, 21.073], [3.8, 3.255, 19.415], [3.874, 8.895, 17.017], [0.459, 8.956, 24.728], [7.458, 6.15, 24.668], [7.388, 4.705, 20.788], [2.208, 4.858, 24.3], [7.457, 2.272, 23.202], [3.88, 9.949, 20.636], [6.019, 5.681, 16.472], [0.459, 2.272, 23.201], [5.708, 3.392, 22.906], [8.032, 8.41, 16.856], [2.23, 4.478, 19.04], [2.216, 1.947, 19.107], [5.711, 0.866, 22.72], [9.208, 4.857, 24.301], [0.456, 0.897, 24.672], [0.461, 2.001, 21.042], [0.672, 1.439, 15.573], [9.477, 3.236, 15.279], [5.702, 2.075, 17.393], [9.327, 7.933, 16.166], [4.118, 6.382, 18.015], [4.006, 4.7, 20.848], [5.742, 1.772, 18.994], [6.4, 6.77, 18.782], [0.396, 2.919, 15.74], [5.786, 9.086, 15.314], [0.485, 3.291, 17.294], [4.348, 2.831, 17.343], [9.21, 1.969, 19.138], [7.699, 4.615, 14.822], [5.611, 4.566, 18.842], [1.447, 3.842, 15.124], [5.53, 5.847, 17.861], [10.154, 7.149, 12.541], [5.742, 9.362, 19.086], [2.699, 0.651, 16.567], [1.609, 5.865, 16.618], [9.202, 9.753, 19.041]]}, "structure_after_r2SCAN": {"cell_angstrom": [10.5, 10.5, 30.0], "elements": "O Si O O O O O O O O O O O Si Si Si O O Si Si O O O O Si Si O Si Si O Si O Si O O O O Si O Si Si O O O Si O O O O O Si O O O O O O O Si O Si O Si O O Si Si Si Si O O O O Hf O O O Hf O O O Hf O O Hf O O Hf Hf O O Hf O O O O Hf O O O O Hf Hf O Hf O Hf Hf O Hf O O O Hf O O Hf O O Hf O O O Hf Hf O Hf O O O O Hf Hf O O Hf O O O O O Hf O O O O P P O O O O P Ba O O O Ba O O P O O Ba Ba O", "tags": "1001100011101111001100100000111001101100011111010110100111100001110011001211212221112211222111111221212222212112122211212211211122122112211122211111111111111111111111", "positions_angstrom": [[7.811, 8.567, 12.172], [8.002, 7.991, 6.157], [7.133, 3.147, 7.528], [7.94, 6.554, 9.614], [1.161, 5.489, 10.575], [8.863, 3.274, 5.62], [6.727, 7.056, 5.771], [1.797, 2.548, 8.607], [9.31, 8.549, 14.29], [4.559, 5.331, 12.712], [3.344, 6.708, 10.878], [3.029, 1.208, 6.693], [10.058, 9.818, 12.144], [7.693, 9.632, 10.892], [10.035, 2.988, 12.256], [3.458, 6.545, 12.477], [7.755, 9.486, 5.496], [6.931, 1.698, 5.272], [4.978, 4.346, 11.428], [3.607, 9.566, 12.359], [6.109, 5.636, 7.904], [7.339, 0.576, 7.632], [10.301, 3.075, 10.545], [2.779, 5.827, 8.509], [5.842, 5.8, 6.316], [6.678, 1.872, 8.399], [9.803, 2.257, 8.076], [6.895, 0.259, 6.073], [4.967, 9.093, 9.541], [1.97, 6.1, 13.025], [0.634, 5.829, 12.073], [10.271, 7.116, 8.288], [10.006, 3.238, 6.758], [2.056, 10.03, 12.184], [5.771, 2.979, 11.903], [5.298, 10.439, 6.075], [6.006, 5.193, 10.514], [7.166, 2.151, 11.449], [10.113, 4.796, 7.204], [2.876, 5.554, 6.909], [8.895, 7.682, 8.947], [7.151, 2.244, 9.855], [8.347, 2.946, 12.197], [6.414, 9.744, 9.911], [9.392, 8.467, 12.684], [0.556, 1.705, 12.436], [8.03, 8.326, 7.742], [3.588, 4.166, 10.559], [1.516, 6.285, 6.324], [4.373, 10.467, 13.396], [0.742, 0.314, 11.665], [4.183, 9.732, 8.241], [7.549, 0.572, 11.689], [0.881, 2.665, 6.108], [4.234, 6.1, 6.186], [8.915, 8.985, 9.961], [3.785, 8.009, 13.043], [4.068, 9.387, 10.821], [2.696, 5.469, 10.054], [3.01, 3.944, 6.716], [10.464, 6.344, 6.865], [6.355, 4.455, 5.501], [4.367, 0.51, 7.279], [10.299, 4.585, 12.608], [0.609, 0.663, 10.059], [6.356, 6.259, 9.353], [2.219, 2.569, 7.027], [7.271, 3.165, 5.916], [0.364, 2.146, 9.358], [5.367, 7.538, 9.366], [9.401, 7.14, 5.858], [5.075, 1.674, 8.181], [7.525, 9.83, 20.156], [9.255, 9.978, 23.551], [5.897, 0.682, 15.838], [0.515, 9.847, 20.148], [5.755, 8.514, 22.158], [5.731, 5.751, 19.959], [2.255, 0.737, 21.971], [2.256, 3.262, 22.159], [7.505, 0.771, 23.927], [7.646, 8.398, 18.651], [0.527, 4.614, 20.016], [9.311, 7.078, 18.472], [7.504, 7.396, 22.448], [4.003, 6.022, 23.919], [0.178, 8.2, 16.374], [0.453, 3.137, 18.56], [2.255, 9.979, 23.552], [4.006, 8.83, 23.979], [9.253, 0.731, 21.968], [5.731, 0.259, 19.879], [7.468, 1.868, 20.29], [9.481, 6.296, 15.306], [7.076, 2.807, 16.55], [4.086, 7.1, 20.143], [7.671, 3.088, 18.651], [4.005, 0.772, 23.922], [2.255, 8.512, 22.16], [2.044, 7.098, 18.302], [5.756, 5.988, 21.966], [2.257, 5.781, 19.818], [4.005, 2.147, 22.452], [9.255, 3.257, 22.163], [5.755, 4.731, 23.548], [7.502, 3.581, 23.978], [4.003, 7.398, 22.449], [9.256, 5.708, 19.874], [7.504, 8.83, 23.974], [3.774, 8.433, 18.195], [4.031, 1.864, 20.225], [0.506, 3.578, 23.978], [7.439, 7.136, 20.32], [5.756, 9.98, 23.551], [9.256, 8.509, 22.16], [0.502, 6.02, 23.928], [9.268, 0.477, 19.878], [9.2, 4.347, 18.331], [9.258, 5.981, 21.967], [2.218, 0.462, 19.809], [2.249, 5.986, 21.969], [4.005, 3.581, 23.977], [2.11, 9.653, 18.168], [0.448, 8.426, 18.651], [0.504, 7.392, 22.453], [0.535, 7.13, 20.345], [3.821, 3.108, 18.602], [3.97, 8.756, 16.323], [0.505, 8.828, 23.979], [7.504, 6.022, 23.919], [7.4, 4.568, 20.055], [2.254, 4.73, 23.551], [7.504, 2.144, 22.453], [3.926, 9.834, 19.917], [6.098, 5.658, 15.745], [0.505, 2.144, 22.452], [5.755, 3.264, 22.157], [8.081, 8.187, 16.334], [2.249, 4.349, 18.23], [2.226, 1.844, 18.287], [5.758, 0.738, 21.97], [9.255, 4.729, 23.551], [0.503, 0.769, 23.923], [0.519, 1.893, 20.28], [0.588, 1.112, 15.394], [9.833, 2.859, 14.155], [5.834, 1.903, 16.673], [9.396, 7.765, 15.683], [4.115, 6.215, 17.224], [4.029, 4.555, 20.047], [5.848, 1.666, 18.269], [6.36, 6.684, 18.081], [0.528, 2.583, 15.157], [5.962, 8.818, 14.792], [0.22, 3.342, 16.472], [4.47, 2.623, 16.554], [9.253, 1.851, 18.408], [7.888, 4.331, 14.545], [5.643, 4.447, 18.043], [1.785, 3.244, 14.641], [5.548, 5.754, 17.119], [10.169, 7.148, 12.152], [5.807, 9.267, 18.376], [3.013, 0.477, 15.401], [1.747, 5.694, 15.889], [9.252, 9.619, 18.352]]}, "run_times": ["melt and quench of 2 cells with the learned potential PET-MAD, 64 runs (166 atoms): 2,567 to 7,205 s each on 4 vCPUs (AMD EPYC, Intel Xeon).", "r²SCAN relaxation, 128 runs (166 atoms): 124 to 1,775 s each on 16 vCPUs (AMD EPYC, Intel Xeon).", "HSE06 single point, 4 runs (166 atoms): 391 to 830 s each on 16 vCPUs (AMD EPYC)."]}